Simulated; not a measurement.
{"material": "Al0.75Sc0.25N with Ga on 16.7% of the cation sites, as a (0001) film at -1% biaxial strain", "series": ["Al0.75Sc0.25N with 8 X on cation sites, in a cell of 48 formula units, as a film at -1% strain: the element X changes", "Al0.75Sc0.25N with n Ga on cation sites, in a cell of 48 formula units, as a film at -1% strain: the number n changes", "Al0.75Sc0.25N with 8 Ga on cation sites, in a cell of 48 formula units, as a film: the strain changes"], "method": "Plane-wave PAW DFT in our DFT code, with static nuclei, in a neutral periodic cell of 48 formula units, Al28Sc12Ga8N48. Structures were searched with the learned potential PET-MAD, which also proposed the steps, and relaxed on r²SCAN+rVV10's forces at the k-point (¼, ¼, ¼). Values in r²SCAN, PBEsol and LDA are each relaxed again in that functional, on its own lattice, and HSE06's are single points on the r²SCAN+rVV10 structures. Energies, gaps and charges are taken on four k-points that include Γ, after a search for lower electronic states, which also tries spin in the main method, and in the others if the gap is narrow. A gap is between the last filled and the first empty level there, a defect's included. The smooth cutoff is centred at 570 eV, or 510 eV in HSE06. The film is a bulk cell with no surfaces, whose plane is held at this strain from the same composition's stress-free wurtzite phase (positive is tensile). Its height is free. The cations are in one fixed quasi-random arrangement. Coordinations are Hoppe's effective ones, with their weighted bond lengths. The layered structure is the wurtzite's own cell, relaxed with each column's mean buckling held at zero, so it needn't be a minimum. Two cells' levels are lined up by the mean electrostatic potential at their N atoms. There is no vibrational, surface or interface energy.", "known_errors": ["The checks against measurements give mean differences, for r²SCAN+rVV10 unless another method is named. Our marks were set beforehand. A value's is in brackets, and changes between compositions or stresses have to be within 50% of their size, with 80% going the right way.", "The lattice constant a, against AlScN and GaScN films: 0.8% off on 13 values (mark 1%); the changes are 31% off; 9 of 9 go the right way. This met our marks.", "The ratio c/a, against AlScN, AlBN, GaScN and ZnMgO films: 0.9% off on 20 values (mark 1.5%); the changes are 33% off; 12 of 12 go the right way. This met our marks.", "The HSE06 gap, against AlScN, AlBN, AlYN and ZnMgO films: 12% off on 13 values (mark 10%); the changes are 39% off; 7 of 8 go the right way. This missed our marks.", "The dopant's share past which rock salt is lower than wurtzite, against where it first appears in films: 33% off on 4 values (mark 25%). This missed our marks. It's 49% against 35 to 40% in AlScN, 37% against 58% in ZnMgO, and 19% against 30% in AlCrN.", "Other dopants weren't checked, nor the effects of vacancies or strain.", "VASP's r²SCAN+rVV10 differs by 1% on 7 energies (of 339 meV per formula unit on average).", "In undoped crystals, on 33 energies (of 350 meV per formula unit on average), the differences from the RPA are 3% for r²SCAN+rVV10, 5% for r²SCAN, 9% for PBEsol, 6% for LDA and 4% for HSE06.", "A doped cell's stress-free phases are searched twice, the second time harder. So a lower form may remain.", "Another quasi-random arrangement of the dopants changed 36 energies between phases by 5% on average, and 27 meV per formula unit at most."], "energy_over_the_wurtzite_phase_meV_per_formula_unit": {"layered hexagonal (held flat)": {"r²SCAN+rVV10": 404.2, "r²SCAN": 410.0, "PBEsol": 364.2, "LDA": 369.6, "HSE06": 403.3, "methods_agree_on_the_sign": "yes"}}, "lowest_of_these": {"r²SCAN+rVV10": "wurtzite", "r²SCAN": "wurtzite", "PBEsol": "wurtzite", "LDA": "wurtzite", "HSE06": "wurtzite"}, "changes": {"from": "Al0.75Sc0.25N with Ga on 16.7% of the cation sites, as a (0001) film at 0% biaxial strain", "the layered hexagonal (held flat) phase's energy over the wurtzite phase's, in meV per formula unit": {"r²SCAN+rVV10": 72.8, "r²SCAN": 71.0, "PBEsol": 71.1, "LDA": 74.4, "HSE06": 71.5, "methods_agree_on_the_sign": "yes"}, "the wurtzite phase's gap, in eV": {"r²SCAN+rVV10": 0.11, "r²SCAN": 0.11, "PBEsol": 0.16, "LDA": 0.16, "HSE06": 0.12, "methods_agree_on_the_sign": "yes"}, "the wurtzite phase's last filled and first empty levels, in eV": {"HSE06": [-0.13, -0.02]}}, "phases": {"wurtzite": {"search": "PET-MAD relaxed 17 starts, of which 17 kept this phase, and r²SCAN+rVV10 refined 1.", "r²SCAN+rVV10": {"a_A": 3.195, "c_A": 5.1, "c_over_a": 1.596, "mean_u": 0.384, "least_and_most_buckling_of_a_column_A": [0.4, 0.68], "volume_per_cation_site_A3": 22.55, "by_element": {"Al": {"coordination": 4.0, "bond_A": 1.893, "bader_charge_e": 2.5}, "Ga": {"coordination": 4.0, "bond_A": 1.949, "bader_charge_e": 1.65}, "Sc": {"coordination": 4.0, "bond_A": 2.064, "bader_charge_e": 1.88}, "N": {"coordination": 3.8, "bond_A": 1.931, "bader_charge_e": -2.2}}, "mean_stress_in_the_plane_GPa": -3.6}, "r²SCAN": {"a_A": 3.199, "c_A": 5.111}, "PBEsol": {"a_A": 3.2, "c_A": 5.1}, "LDA": {"a_A": 3.175, "c_A": 5.054}, "gap_eV": {"r²SCAN+rVV10": 4.04, "r²SCAN": 4.06, "PBEsol": 3.59, "LDA": 3.58, "HSE06": 4.91}}, "layered hexagonal (held flat)": {"r²SCAN+rVV10": {"a_A": 3.195, "c_A": 4.621, "c_over_a": 1.446, "mean_u": 0.5, "least_and_most_buckling_of_a_column_A": [0.0, 0.0], "volume_per_cation_site_A3": 20.43, "by_element": {"Al": {"coordination": 3.2, "bond_A": 1.813, "bader_charge_e": 2.52}, "Ga": {"coordination": 3.1, "bond_A": 1.839, "bader_charge_e": 1.7}, "Sc": {"coordination": 4.1, "bond_A": 2.018, "bader_charge_e": 1.85}, "N": {"coordination": 3.2, "bond_A": 1.853, "bader_charge_e": -2.21}}, "mean_stress_in_the_plane_GPa": -33.7}, "r²SCAN": {"a_A": 3.199, "c_A": 4.647}, "PBEsol": {"a_A": 3.2, "c_A": 4.603}, "LDA": {"a_A": 3.175, "c_A": 4.546}, "gap_eV": {"r²SCAN+rVV10": 2.28, "r²SCAN": 2.32, "PBEsol": 1.84, "LDA": 1.78, "HSE06": 3.07}, "last_filled_and_first_empty_levels'_shifts_from_the_wurtzite_phase_eV": {"HSE06": [1.46, -0.38]}}}, "r²SCAN+rVV10_structure_of_the_wurtzite_phase": {"cell_A": [[9.586, 0.0, 0.0], [0.0, 11.069, 0.0], [0.0, 0.0, 10.201]], "fractional_positions": {"Al": "0.9996 0.0037 0.9992; 0.1610 0.2511 0.0031; 0.9985 0.1632 0.2492; 0.1628 0.4124 0.2469; 0.9942 0.0013 0.5015; 0.9943 0.1662 0.7521; 0.9997 0.4991 0.9986; 0.1574 0.9211 0.2572; 0.9949 0.4983 0.5029; 0.1575 0.7532 0.5050; 0.9925 0.6656 0.7482; 0.1588 0.9189 0.7461; 0.3302 0.1726 0.2595; 0.5023 0.4093 0.2572; 0.5089 0.2495 0.4978; 0.3324 0.4968 0.0088; 0.5010 0.7494 0.9985; 0.5059 0.9214 0.2558; 0.5079 0.7508 0.5040; 0.5034 0.9143 0.7466; 0.8368 0.2469 0.9997; 0.6696 0.1619 0.2562; 0.8341 0.2492 0.5025; 0.6743 0.1642 0.7466; 0.8380 0.7497 0.9977; 0.8381 0.9207 0.2501; 0.6746 0.5003 0.5030; 0.8398 0.9169 0.7498", "Ga": "0.1545 0.2524 0.4996; 0.1589 0.4160 0.7554; 0.0018 0.6698 0.2532; 0.6735 0.9991 0.5037; 0.8375 0.4144 0.7520; 0.6679 0.5018 0.0005; 0.8337 0.7507 0.5021; 0.6746 0.6714 0.7537", "Sc": "0.1558 0.7505 0.9935; 0.3296 0.9989 0.0071; 0.5037 0.2528 0.0046; 0.3329 0.9959 0.4846; 0.3294 0.1641 0.7398; 0.5054 0.4163 0.7437; 0.3325 0.6719 0.2458; 0.3285 0.4970 0.4876; 0.3325 0.6692 0.7448; 0.6726 0.9957 0.9934; 0.8370 0.4123 0.2466; 0.6693 0.6718 0.2442", "N": "0.0007 0.0030 0.1877; 0.1624 0.2475 0.1921; 0.9921 0.1624 0.4365; 0.1454 0.4143 0.4306; 0.9973 0.0047 0.6882; 0.1474 0.2526 0.6899; 0.9993 0.1679 0.9404; 0.1654 0.4166 0.9489; 0.0127 0.5060 0.1825; 0.1593 0.7637 0.1946; 0.0011 0.6618 0.4452; 0.1458 0.9122 0.4412; 0.9988 0.5039 0.6891; 0.1483 0.7558 0.6935; 0.9838 0.6551 0.9321; 0.1551 0.9258 0.9309; 0.3312 0.0034 0.2218; 0.5020 0.2442 0.2092; 0.3340 0.1824 0.4470; 0.5173 0.4127 0.4445; 0.3322 0.9833 0.6909; 0.5151 0.2399 0.6830; 0.3227 0.1737 0.9440; 0.4963 0.4272 0.9452; 0.3343 0.4844 0.2006; 0.5001 0.7680 0.1816; 0.3320 0.6835 0.4553; 0.5167 0.9085 0.4390; 0.3225 0.4935 0.6870; 0.5136 0.7550 0.6876; 0.3401 0.6596 0.9557; 0.4974 0.9061 0.9307; 0.6692 0.0004 0.1994; 0.8327 0.2347 0.1858; 0.6719 0.1670 0.4423; 0.8341 0.4141 0.4510; 0.6719 0.9979 0.6995; 0.8348 0.2464 0.6889; 0.6793 0.1715 0.9307; 0.8376 0.4121 0.9485; 0.6555 0.4936 0.1906; 0.8457 0.7612 0.1834; 0.6659 0.6628 0.4475; 0.8380 0.9171 0.4374; 0.6810 0.5078 0.6885; 0.8382 0.7557 0.6926; 0.6695 0.6721 0.9491; 0.8504 0.9094 0.9351"}}, "run_times": ["one phase's search with PET-MAD, and its r²SCAN+rVV10 relaxations in our DFT code, 2 runs (96 atoms): 133 to 204 s each on 8 vCPUs (AMD EPYC).", "one phase's r²SCAN+rVV10 relaxations in our DFT code as a clamped film, with starts and steps from PET-MAD (96 atoms): 72 s on 8 vCPUs (AMD EPYC).", "one route's r²SCAN+rVV10 relaxations and elastic bands in our DFT code, with starts and steps from PET-MAD (96 atoms): 398 s on 8 vCPUs (AMD EPYC).", "r²SCAN+rVV10 single points in our DFT code, with a search for lower electronic states and Bader charges (96 atoms): 672 s on 8 vCPUs (Intel Xeon).", "the phases, bands and saddle relaxed again in r²SCAN, in our DFT code, with steps from PET-MAD (96 atoms): 428 s on 8 vCPUs (Intel Xeon).", "r²SCAN single points in our DFT code, with a search for lower electronic states (96 atoms): 336 s on 8 vCPUs (Intel Xeon).", "the phases, bands and saddle relaxed again in PBEsol, in our DFT code, with steps from PET-MAD (96 atoms): 407 s on 8 vCPUs (Intel Xeon).", "PBEsol single points in our DFT code, with a search for lower electronic states (96 atoms): 130 s on 8 vCPUs (Intel Xeon).", "the phases, bands and saddle relaxed again in LDA, in our DFT code, with steps from PET-MAD (96 atoms): 380 s on 8 vCPUs (AMD EPYC).", "LDA single points in our DFT code, with a search for lower electronic states (96 atoms): 59 s on 8 vCPUs (Intel Xeon).", "HSE06 single points in our DFT code, with a search for lower electronic states (96 atoms): 26 s on one H100."]}